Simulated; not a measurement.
{"formula": "CdAl2S4", "space_group": "Fd-3m", "property": "effective masses", "method": {"name": "r²SCAN without spin–orbit coupling or phonons, as the bare bands' conductivity masses, averaged over each edge's carriers at 300 K", "program": "The DFT code and BoltzTraP2 26.3.1", "known_error": "In our tests against HSE06 with spin–orbit coupling, r²SCAN's mean masses were 8% off for the electrons of 12 semiconductors and 13% off for the holes of nine, which were mostly too light."}, "notes": ["The distance to the next band is the least at one k-point, among the states within 0.1 eV of the edge.", "Coordinates of k are in the reciprocal axes of the conventional cell.", "The remaining notes are on the crystal's structure and ground state.", "A real form can lie above another if it is made at high pressure or temperature. DFT can also misrank two forms, as r²SCAN puts rutile above anatase, and hcp Co above bcc.", "The gap in r²SCAN is typically 20 to 30% too narrow, by our tests."], "caution": "The crystal's structure or ground state is in some doubt; see the notes after the results.", "structure": {"origin_choice": 2, "cell": {"a": 10.3}, "sites": [["Cd", "8a", 0.125, 0.125, 0.125], ["Al", "16d", 0.5, 0.5, 0.5], ["S", "32e", 0.2643, 0.2643, 0.2643]], "relaxed_in": "r²SCAN", "starting_structure": "a calculated one from the Materials Project"}, "values": {"electron_mass_mₑ": 0.47, "electron_density_of_states_mass_mₑ": 0.96, "effective_density_of_conduction_states_at_300_K_per_cm3": 2.4e+19, "conduction_bottom_at": "Γ", "distance_to_the_next_conduction_band_eV": 0.0, "hole_mass_mₑ": 0.86, "hole_density_of_states_mass_mₑ": 6.2, "effective_density_of_valence_states_at_300_K_per_cm3": 3.9e+20, "valence_top_at": "near k = (0.21, 0.21, 0)", "distance_to_the_next_valence_band_eV": 0.0}, "ground_state": {"method": "r²SCAN", "program": "dft", "energy_above_hull_meV_per_atom": 23, "magnetic_order": "none"}, "notes_on_the_results": {"notes": ["Three bands meet at the conduction bottom, to within 5 meV.", "The valence band comes within 0.02 eV of its top at Γ too.", "The remaining notes are on the crystal's structure and ground state.", "The crystal lies 23 meV per atom above another structure of this formula, a measured one (COD 1537364) in space group I-4."]}, "run_times": {"this_property": ["r²SCAN single point with band energies, 2 runs (14 atoms, 4×4×4 k-mesh): 7 s (bands at 1 k-point) and 10 s (bands at 16 k-points) on 4 vCPUs (AMD EPYC).", "r²SCAN single point with band energies, 5 runs (14 atoms, 4×4×4 k-mesh): from 9 s (bands at 84 k-points) to 13 s (bands at 320 k-points) on 16 vCPUs (AMD EPYC), summing to 51 s.", "BoltzTraP2, band interpolation and Boltzmann transport (14 atoms, 8 bands, 566 irreducible k-points): 15 s on 4 vCPUs (AMD EPYC).", "Together these used 16 vCPU-minutes."]}}